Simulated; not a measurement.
{"formula": "LiTlCdSe3", "space_group": "Cm", "property": "effective masses", "method": {"name": "r²SCAN+rVV10 without spin–orbit coupling or phonons, as the bare bands' conductivity masses, averaged over each edge's carriers at 300 K", "program": "The DFT code and BoltzTraP2 26.3.1", "known_error": "In our tests against HSE06 with spin–orbit coupling, r²SCAN's mean masses were 8% off for the electrons of 12 semiconductors and 13% off for the holes of nine, which were mostly too light."}, "notes": ["A carrier's mass is the harmonic mean over directions.", "The distance to the next band is the least at one k-point, among the states within 0.1 eV of the edge.", "Spin–orbit coupling on its heavy atoms can change the masses markedly.", "The remaining notes are on the crystal's structure and ground state.", "Without spin–orbit coupling, a narrow gap in r²SCAN+rVV10 of a compound of Sb, Te, Hg or Tl can be too wide as well as too narrow.", "With spin–orbit coupling a gap in r²SCAN+rVV10 is usually too narrow, so it needn't be nearer the real one than the gap without."], "structure": {"cell": {"a": 14.129, "b": 4.281, "c": 5.962, "beta": 114.91}, "sites": [["Li", "2a", 0, 0, 0], ["Tl", "2a", 0.3367, 0, 0.3673], ["Cd", "2a", 0.6609, 0, 0.6781], ["Se", "2a", 0.1579, 0, 0.4131], ["Se", "2a", 0.5009, 0, 0.79], ["Se", "2a", 0.8383, 0, 0.0902]], "relaxed_in": "r²SCAN+rVV10", "starting_structure": "a calculated one, made by putting other elements into a structure from the Materials Project or the Crystallography Open Database and relaxing it with the learned potential PET-OMat"}, "values": {"electron_mass_mₑ": 0.16, "electron_masses_by_direction_mₑ": {"at 9° from the normal to the bc plane": 0.17, "across that direction": 0.15}, "electron_density_of_states_mass_mₑ": 0.14, "effective_density_of_conduction_states_at_300_K_per_cm3": 1.4e+18, "conduction_bottom_at": "Γ", "distance_to_the_next_conduction_band_eV": 2.73, "hole_mass_mₑ": 0.88, "hole_masses_by_direction_mₑ": {"along b": 0.62, "at 13° from c": 0.82, "at 13° from the normal to the bc plane": 1.7}, "hole_density_of_states_mass_mₑ": 1.6, "effective_density_of_valence_states_at_300_K_per_cm3": 5e+19, "valence_top_at": "Γ", "distance_to_the_next_valence_band_eV": 0.0}, "ground_state": {"method": "r²SCAN+rVV10", "program": "dft", "energy_above_hull_meV_per_atom": 5, "magnetic_order": "none"}, "run_times": {"this_property": ["r²SCAN+rVV10 single point with band energies (6 atoms, 144 k-points, bands at 94 k-points): 32 s on 4 vCPUs (Intel Xeon).", "r²SCAN+rVV10 single point with band energies, 4 runs (6 atoms, 144 k-points): from 9 s to 21 s (both of those: bands at 320 k-points) on 16 vCPUs (Intel Xeon), summing to 63 s.", "BoltzTraP2, band interpolation and Boltzmann transport (6 atoms, 4 bands, 617 irreducible k-points): 6 s on 4 vCPUs (AMD EPYC).", "Together these used 19 vCPU-minutes."]}}